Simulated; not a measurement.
{"formula": "Cs2CuBr4", "space_group": "Pnma", "property": "relaxed structure and formation energy", "method": {"name": "r²SCAN+rVV10", "program": "dft", "known_error": "On compounds with a large volume per atom in our tests, it missed measured formation enthalpies by 0.06 eV per atom and volumes by 1.7% on average. Its competing phases and elements may have used one too. Put on one zero, their energies agreed within 0.13 meV per atom in nine of ten, but about one magnetic run in fifty ended in another state."}, "notes": ["The hull is built from a list of measured and predicted phases of these elements, in the same method. Most of those were relaxed by a learned potential and then loosely by DFT, which in a few left the potential's cell as it was.", "In our tests the cohesive energies of 22 transition metals missed by 0.4 eV per atom on average, and a compound carries its elements' errors in proportion.", "A label such as Cs1 counts that element's sites, in the structure's order.", "The formation energy is relative to bcc Cs, fcc Cu and solid Br₂.", "Our list of phases has no other structure of this formula, so none was compared.", "Its gap is called direct or indirect in the zone of the magnetic cell, which is twice as large as the crystal's primitive cell and folds its bands.", "Without a U, the gap in r²SCAN+rVV10 of a compound with moments on an open d shell can be several times too narrow.", "r²SCAN+rVV10 can choose the wrong magnetic order, or give one to a crystal that really has none."], "values": {"formation_energy_eV_per_atom": -1.375, "energy_above_hull_meV_per_atom": 11, "cohesive_energy_eV_per_atom": 3.03, "band_gap_eV": 0.55, "gap_is_direct": true, "least_direct_gap_eV": 0.55, "density_g_per_cm3": 4.27, "volume_Å3_per_atom": 36.08, "magnetic_order": "antiferromagnetic", "kind_of_order_is_decided_in_this_method": true, "net_moment_μB_per_formula_unit": 0.0, "dimensions_of_bonding": 3, "is_polar": false, "nearest_neighbours_Å": {"Cu–Br": 2.36, "Cs–Br": 3.58}, "neighbours": {"Cs1": "9 Br at 3.58 to 3.97 Å and 1 Cu at 3.86 Å", "Cs2": "11 Br at 3.71 to 4.17 Å and 2 Cu at 4.02 and 4.12 Å", "Cu": "4 Br (2 at 2.36, 1 at 2.38 and 1 at 2.40 Å) [CuBr₄, with angles of 99, 102, 126 and 132°]", "Br1": "1 Cu at 2.40 Å and 5 Cs at 3.65 to 3.97 Å", "Br2": "1 Cu at 2.38 Å and 5 Cs (2 at 3.60, 1 at 3.71 and 2 at 3.95 Å)", "Br3": "1 Cu at 2.36 Å and 5 Cs at 3.58 to 4.17 Å"}, "lowest_mixture_of_other_formulas": [{"formula": "CsCuBr3", "space_group": "I4/mmm", "share_of_atoms": 0.714, "formation_energy_eV_per_atom": -1.117, "structure_is_by_analogy": true}, {"formula": "CsBr", "space_group": "Pm-3m", "share_of_atoms": 0.286, "formation_energy_eV_per_atom": -2.06, "structure_is_from": "the Materials Project"}], "energy_above_that_mixture_meV_per_atom": 11}, "measured": ["Measured at an unlisted temperature: a = 10.168 Å, b = 7.954 Å and c = 12.914 Å (Li and Stucky, Inorganic Chemistry 12, 441, 1973; COD 4343672). The relaxed volume is 3.3% smaller. In the measured cell, the relaxed fractional coordinates put every atom within 0.10 Å of its measured place.", "The measured Néel temperature is 1.4 K (quoted by van Well et al., arXiv:2002.11202, 2020).", "Measured: volume 37.52 Å³/atom (diffraction).", "Measured: volume 37.30 Å³/atom (diffraction)."], "structure": {"cell": {"a": 10.092, "b": 7.846, "c": 12.761}, "sites": [["Cs", "4c", 0.0069, 0.25, 0.1658], ["Cs", "4c", 0.1267, 0.25, 0.6077], ["Cu", "4c", 0.2299, 0.25, 0.9197], ["Br", "4c", -0.0023, 0.25, 0.8799], ["Br", "4c", 0.3474, 0.25, 0.0816], ["Br", "8d", 0.203, 0.0183, 0.3554]], "relaxed_in": "r²SCAN+rVV10", "before_relaxation": {"source": "a measured one from the Crystallography Open Database", "space_group": "Pnma", "cell": {"a": 10.168, "b": 7.954, "c": 12.914}, "sites": [["Cs", "4c", 0.0057, 0.25, 0.1706], ["Cs", "4c", 0.1267, 0.25, 0.6055], ["Cu", "4c", 0.2286, 0.25, 0.92], ["Br", "4c", 0.0072, 0.25, 0.8798], ["Br", "4c", 0.3413, 0.25, 0.0778], ["Br", "8d", 0.2051, 0.0151, 0.354]]}}, "notes_on_the_results": {"notes": ["DFT reaches this structure both by itself and after a learned potential has taken the relaxation's first steps. No distortion of lower symmetry was looked for, except any that an order of spins or orbitals brings, so the crystal may be unstable against one."]}, "run_times": {"relaxation_and_ground_state": ["The learned potential PET-MAD, first guess at the structure, which DFT may not use (28 atoms): 15 s on 4 vCPUs (AMD EPYC).", "r²SCAN+rVV10 single point, 15 runs: from 11 s (28 atoms, 18 k-points, light settings) to 48 s (28 atoms, 64 k-points, spin-polarised) on 16 vCPUs (AMD EPYC), summing to 5.9 min.", "r²SCAN+rVV10 relaxation, 6 runs (spin-polarised): from 28 s (28 atoms, 12 k-points, 5 steps) to 2.6 min (28 atoms, 54 k-points, 10 steps) on 16 vCPUs (AMD EPYC), summing to 7.1 min.", "r²SCAN+rVV10 single point with band energies, 2 runs (56 atoms, 24 k-points, spin-polarised): 2.0 min (bands at 21 k-points) and 7.0 min (bands at 59 k-points) on 16 vCPUs (AMD EPYC).", "Together these used 5.9 vCPU-hours."]}}